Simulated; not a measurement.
{"formula": "GdNiGa4", "space_group": "Cmcm", "property": "Bader charges", "method": {"name": "r²SCAN, with Bader's analysis of the density", "program": "our DFT code", "known_error": "In our tests on over 100 crystals, our DFT code's and VASP's mean charges of an element differed by 0.01 e in the median, and by about 0.3 e at most, in perchlorates, where our DFT code's match a calculation with all the electrons."}, "notes": ["Sites are numbered by element in the order of the structure's list, and are given only where an element's atoms differ by 0.05 e or more.", "A Bader charge is not an oxidation state: in a salt it's usually smaller, and in an alloy it also counts how the atoms share the space.", "Our own script averages the atoms' charges, and gives any maximum of the density on a bond between two like atoms of a non-metal or metalloid to those atoms.", "Electrons between the atoms, as in an electride, count as an atom's unless the density has a maximum there.", "The remaining notes are on the crystal's structure and ground state.", "r²SCAN can choose the wrong magnetic order in a metal."], "values": {"mean_charges_e": {"Gd": 1.46, "Ni": -0.74, "Ga": -0.18}, "charges_of_unlike_sites_e": {"Ga1": -0.39, "Ga2": -0.18, "Ga3": -0.08}, "mean_basin_volumes_Å3": {"Gd": 17.5, "Ni": 14.5, "Ga": 17.5}}, "structure": {"cell": {"a": 4.086, "b": 15.305, "c": 6.517}, "sites": [["Gd", "4c", 0, 0.383, 0.25], ["Ni", "4c", 0, 0.7237, 0.25], ["Ga", "4a", 0, 0, 0], ["Ga", "4c", 0, 0.5728, 0.25], ["Ga", "8f", 0, 0.1876, 0.0522]], "relaxed_in": "r²SCAN", "starting_structure": "a calculated one from the Open Quantum Materials Database"}, "ground_state": {"method": "r²SCAN", "program": "our DFT code", "energy_above_hull_meV_per_atom": 11, "magnetic_order": "antiferromagnetic"}, "run_times": {"this_property": ["Our DFT code, r²SCAN single point with Bader charges (24 atoms, 240 k-points, spin-polarised): 1.7 min on 16 vCPUs (AMD EPYC)."]}}